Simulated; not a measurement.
{"formula": "Sr2FeNbO6", "space_group": "P4/mmm", "property": "electric field gradients and quadrupole couplings", "method": {"name": "r²SCAN+U (U = 2.5 eV on Fe)", "program": "dft", "known_error": "In our tests on 74 crystals, none a known magnet or with a U, 83 quadrupole couplings lay typically 10% from the measured ones, but small ones can be far off, and in four salts with nearly degenerate d orbitals Fe's Mössbauer splittings were mostly 1.6 to 3 times too large."}, "notes": ["The gradients are for atoms at rest. Vzz is the tensor's principal value of largest size. A coupling is the size of eQVzz/h, for the isotope's tabulated quadrupole moment Q (Stone, IAEA, INDC(NDS)-0833, 2021). A site's number counts its element's sites in the structure's order.", "The gradients are those of the magnetic state, whose order, uneven filling of the orbitals or slight distortion can give a site a gradient or an asymmetry that the structure's symmetry forbids. Where it makes a site's atoms differ, the largest is given. An NQR line leaves out the hyperfine field of that order, which would split it.", "The remaining notes are on the crystal's structure and ground state.", "The crystal lies 25 meV per atom above another structure of this formula, one from OQMD in space group I4/m.", "In our tests on oxides, the gap in r²SCAN with a U missed measured ones by 0.5 eV on average, and was about as often too wide as too narrow.", "r²SCAN+U can choose the wrong magnetic order, or give one to a crystal that really has none."], "structure": {"cell": {"a": 5.63, "c": 3.992}, "sites": [["Sr", "2e", 0, 0.5, 0.5], ["Fe", "1a", 0, 0, 0], ["Nb", "1c", 0.5, 0.5, 0], ["O", "1b", 0, 0, 0.5], ["O", "1d", 0.5, 0.5, 0.5], ["O", "4j", 0.2547, 0.2547, 0]], "relaxed_in": "r²SCAN+U (U = 2.5 eV on Fe)", "starting_structure": "a calculated one from the Alexandria database"}, "values": {"sites": {"Sr": {"Vzz_1e21_V_per_m2": -2.3, "asymmetry": 0.66, "isotope": "87Sr", "quadrupole_coupling_size_MHz": 17.0, "highest_NQR_line_MHz": 2.72}, "Fe": {"Vzz_1e21_V_per_m2": -4.34, "asymmetry": 0.0}, "Nb": {"Vzz_1e21_V_per_m2": 7.22, "asymmetry": 0.01, "Vzz_axis": "along c (towards a neighbouring O)", "isotope": "93Nb", "quadrupole_coupling_size_MHz": 55.8, "highest_NQR_line_MHz": 9.3}, "O1": {"Vzz_1e21_V_per_m2": 4.66, "asymmetry": 0.0, "isotope": "17O", "quadrupole_coupling_size_MHz": 2.89, "highest_NQR_line_MHz": 0.866}, "O2": {"Vzz_1e21_V_per_m2": 1.27, "asymmetry": 0.0, "isotope": "17O", "quadrupole_coupling_size_MHz": 0.789, "highest_NQR_line_MHz": 0.237}, "O3": {"Vzz_1e21_V_per_m2": -1.19, "asymmetry": 0.61, "isotope": "17O", "quadrupole_coupling_size_MHz": 0.739, "highest_NQR_line_MHz": 0.209}}}, "ground_state": {"method": "r²SCAN+U", "program": "dft", "energy_above_hull_meV_per_atom": 25, "magnetic_order": "antiferromagnetic"}, "notes_on_the_results": {"notes": ["By Löwdin's projections, Nb's d orbitals hold 3.12 electrons, and dxy + dx²−y² − (dxz + dyz)/2 − dz² is +0.05, with z along the axis of Vzz. These counts move charge from anions to cations, so they compare only between sites with like neighbours, and to about 0.03 electron. A positive imbalance makes Vzz more positive, but uneven p orbitals, which aren't counted, often outweigh it."]}, "run_times": {"this_property": ["r²SCAN+U single point with electric field gradients (20 atoms, 160 k-points, spin-polarised): 33 s on 16 vCPUs (Intel Xeon).", "r²SCAN+U single point (20 atoms, 160 k-points, spin-polarised): 20 s on 16 vCPUs (Intel Xeon).", "Together these used 14 vCPU-minutes."]}}